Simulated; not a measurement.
{"material": "amorphous B₂O₃ on GaSb", "family": "amorphous insulators on silicon, germanium and other cubic channels", "design": {"channel": "GaSb", "host": "B", "guest": "B", "share": 0.3, "nitrogen": 0}, "what": "one periodic stack of amorphous B₂O₃ and GaSb(001), with two interfaces", "formula": "Ga48B80O132Sb40", "method": "A stack is periodic, with two abrupt interfaces on GaSb(001), and has no native oxide, interlayer, hydrogen or fixed charge. Both of the channel's faces end in Ga. The insulator has just enough extra anions to take the electrons of the faces' cut bonds. The insulator was melted and quenched between the faces by the learned potential PET-MAD, with every mass set to 25 u, under restraints that keep the channel whole, its back bonds free of anions, the anions apart and the film unpolarised. Then r²SCAN relaxed it for up to about eight steps at one k-point, with the channel's inner planes held, and lined up the two sides by the potentials at their atoms. The insulator's edges are medians over 6 cells of the glass alone, which PET-MAD quenched and r²SCAN relaxed. They are from PBE0 with 1/ε∞ of exact exchange, in one snapshot of PET-MAD's zero-point and 300 K vibrations. The channel's edges are HSE06's at r²SCAN's lattice, with the valence edge raised as spin–orbit coupling raises r²SCAN's. The code is our DFT code, but for the channel's lattice and spin–orbit shift and the glass's ε∞, which are VASP's.", "check_against_measurements": {"summary": "This method failed its check, against internal photoemission from one group on 12 channels and photoemission from seven groups on silicon. Between channels, a change in the insulator's conduction edge over the channel's valence edge was 0.68 eV off (root mean square), where 0.5 was allowed and predicting no change gives 0.70. A change of insulator was 0.69 eV off for electrons, against 0.64, and 0.87 for holes, against 0.92. Without silica, both were about twice as far off as predicting no change. Against internal photoemission, the conduction edges of insulators other than silica lay 0.5 eV too low on silicon, on average, and 0.5 eV too high on germanium. Barriers for holes were 0.7 eV too high on average, and Al₂O₃'s and HfO₂'s on silicon 0.9 to 2.3 eV too high. Nine of the alloy channels weren't compared, SiGe among them. The channel's gap, which the barrier for electrons subtracts, is unchecked, as are the density, the permittivity and the bonds.", "properties": {}}, "caveats": ["The potential feels no long-range field, and it sets where the ions near the interface end up, and so the interface's dipole. Melting eight pairs again in r²SCAN moved their mean barriers by up to 0.7 eV, and the standard errors leave that out.", "A stack has a gap if r²SCAN gives it over 0.3 eV at its one k-point. The others are averaged in, and the mean is unsound if they are the majority.", "By our own rule, a cell is partly crystallised if its cations' strongest Bragg peak is over half a perfect crystal's. Glassy ones have 0.15 to 0.4 of it, and some lie between.", "The hybrid's gaps of these glasses can miss those of real films by about 2 eV either way. Silica's is 9.9 eV against a measured 8.9 (Afanas'ev and Stesmans, 2000)."], "this_stack": {"electron_barrier_ev": 4.861, "hole_barrier_ev": 5.007, "r2scan_gap_at_one_k_point_ev": 1.282}, "mean_of_all_stacks": {"electron_barrier_ev": 4.149, "hole_barrier_ev": 5.718, "percent_with_a_gap": 80.0}, "partly_crystallised": false, "strongest_bragg_peak_of_the_cations": 0.121, "mean_atom_of_the_channel_faces": {"bonds_to_insulator_anions": 2.0, "bonds_to_insulator_cations": 0.0, "bonds_along_the_face": 0.0, "share_with_under_four_bonds": 0.062}, "largest_force_left_ev_angstrom": 0.088, "quench_ps": 13.8, "structure_from_learned_potential": {"lattice_angstrom": [[12.272, 0.0, 0.0], [0.0, 12.272, 0.0], [0.0, 0.0, 36.921]], "sites_fractional": [["Ga", 0.9833, 0.9899, 0.4131], ["Ga", 0.2706, 0.2589, 0.4168], ["Ga", 0.98, 0.4791, 0.4085], ["Ga", 0.2867, 0.7747, 0.3992], ["Ga", 0.5432, 0.9965, 0.4181], ["Ga", 0.7153, 0.2445, 0.4194], ["Ga", 0.5767, 0.4646, 0.4333], ["Ga", 0.7735, 0.7858, 0.4072], ["Sb", 0.1373, 0.3768, 0.3735], ["Sb", 0.3838, 0.1132, 0.3793], ["Sb", 0.1191, 0.8753, 0.3707], ["Sb", 0.398, 0.61, 0.3773], ["Sb", 0.6196, 0.3729, 0.3713], ["Sb", 0.8686, 0.1318, 0.3756], ["Sb", 0.632, 0.8825, 0.3663], ["Sb", 0.872, 0.6265, 0.3723], ["Ga", 0.0032, 0.2512, 0.3339], ["Ga", 0.2537, 0.0033, 0.3332], ["Ga", 0.9991, 0.7469, 0.3307], ["Ga", 0.2577, 0.5103, 0.3332], ["Ga", 0.4918, 0.2414, 0.3334], ["Ga", 0.7599, 0.0109, 0.3298], ["Ga", 0.495, 0.7446, 0.332], ["Ga", 0.7481, 0.498, 0.3318], ["Sb", 0.125, 0.125, 0.2908], ["Sb", 0.375, 0.375, 0.2908], ["Sb", 0.125, 0.625, 0.2908], ["Sb", 0.375, 0.875, 0.2908], ["Sb", 0.625, 0.125, 0.2908], ["Sb", 0.875, 0.375, 0.2908], ["Sb", 0.625, 0.625, 0.2908], ["Sb", 0.875, 0.875, 0.2908], ["Ga", 0.0, 0.0, 0.2493], ["Ga", 0.25, 0.25, 0.2493], ["Ga", 0.0, 0.5, 0.2493], ["Ga", 0.25, 0.75, 0.2493], ["Ga", 0.5, 0.0, 0.2493], ["Ga", 0.75, 0.25, 0.2493], ["Ga", 0.5, 0.5, 0.2493], ["Ga", 0.75, 0.75, 0.2493], ["Sb", 0.125, 0.375, 0.2077], ["Sb", 0.375, 0.125, 0.2077], ["Sb", 0.125, 0.875, 0.2077], ["Sb", 0.375, 0.625, 0.2077], ["Sb", 0.625, 0.375, 0.2077], ["Sb", 0.875, 0.125, 0.2077], ["Sb", 0.625, 0.875, 0.2077], ["Sb", 0.875, 0.625, 0.2077], ["Ga", 0.0, 0.25, 0.1662], ["Ga", 0.25, 0.0, 0.1662], ["Ga", 0.0, 0.75, 0.1662], ["Ga", 0.25, 0.5, 0.1662], ["Ga", 0.5, 0.25, 0.1662], ["Ga", 0.75, 0.0, 0.1662], ["Ga", 0.5, 0.75, 0.1662], ["Ga", 0.75, 0.5, 0.1662], ["Sb", 0.125, 0.125, 0.1246], ["Sb", 0.375, 0.375, 0.1246], ["Sb", 0.125, 0.625, 0.1246], ["Sb", 0.375, 0.875, 0.1246], ["Sb", 0.625, 0.125, 0.1246], ["Sb", 0.875, 0.375, 0.1246], ["Sb", 0.625, 0.625, 0.1246], ["Sb", 0.875, 0.875, 0.1246], ["Ga", 0.0012, 0.9994, 0.0809], ["Ga", 0.2513, 0.2489, 0.083], ["Ga", 0.004, 0.4968, 0.0838], ["Ga", 0.2523, 0.7517, 0.0828], ["Ga", 0.4905, 0.009, 0.0845], ["Ga", 0.7525, 0.2468, 0.0809], ["Ga", 0.5048, 0.4963, 0.0832], ["Ga", 0.7451, 0.7551, 0.0847], ["Sb", 0.1265, 0.3711, 0.041], ["Sb", 0.3772, 0.1333, 0.0407], ["Sb", 0.1383, 0.8836, 0.041], ["Sb", 0.3795, 0.621, 0.0423], ["Sb", 0.634, 0.3816, 0.0404], ["Sb", 0.8691, 0.1145, 0.0355], ["Sb", 0.6123, 0.8794, 0.0458], ["Sb", 0.8837, 0.6363, 0.0479], ["Ga", 0.979, 0.2705, 0.9998], ["Ga", 0.2471, 0.0227, 0.9969], ["Ga", 0.0253, 0.7374, 0.0059], ["Ga", 0.2292, 0.5237, 0.0033], ["Ga", 0.5054, 0.258, 0.0004], ["Ga", 0.7382, 0.9728, 0.9968], ["Ga", 0.5164, 0.734, 0.0025], ["Ga", 0.7769, 0.5046, 0.0043], ["O", 0.5632, 0.5896, 0.8564], ["O", 0.1756, 0.8496, 0.6922], ["B", 0.1056, 0.8053, 0.5603], ["O", 0.2953, 0.5799, 0.8931], ["O", 0.6533, 0.9968, 0.9576], ["B", 0.9928, 0.2773, 0.9174], ["B", 0.7199, 0.2701, 0.7513], ["B", 0.1145, 0.855, 0.4958], ["O", 0.3501, 0.6488, 0.7216], ["B", 0.4546, 0.6169, 0.6176], ["O", 0.0542, 0.8497, 0.5893], ["B", 0.8033, 0.175, 0.4943], ["B", 0.0845, 0.0842, 0.5624], ["B", 0.1758, 0.5436, 0.6774], ["O", 0.7158, 0.898, 0.8393], ["B", 0.7314, 0.8147, 0.6531], ["O", 0.9453, 0.6333, 0.5765], ["O", 0.2548, 0.8973, 0.7468], ["B", 0.7971, 0.9693, 0.8332], ["O", 0.2575, 0.5641, 0.8322], ["O", 0.0056, 0.2083, 0.949], ["O", 0.6057, 0.1721, 0.9783], ["B", 0.0343, 0.432, 0.4857], ["O", 0.1907, 0.646, 0.664], ["B", 0.8025, 0.5472, 0.6827], ["O", 0.9936, 0.3293, 0.8197], ["O", 0.4216, 0.357, 0.9756], ["O", 0.5897, 0.0976, 0.611], ["O", 0.204, 0.5212, 0.7127], ["O", 0.0557, 0.0449, 0.4517], ["O", 0.5873, 0.9289, 0.4604], ["O", 0.812, 0.807, 0.6784], ["O", 0.1238, 0.1906, 0.8252], ["B", 0.5727, 0.6344, 0.8905], ["O", 0.1924, 0.851, 0.4693], ["B", 0.0564, 0.6256, 0.5799], ["B", 0.8822, 0.7306, 0.6913], ["O", 0.4572, 0.5056, 0.4587], ["O", 0.0288, 0.4953, 0.9483], ["B", 0.159, 0.3517, 0.8788], ["B", 0.0564, 0.7736, 0.9323], ["B", 0.0908, 0.4635, 0.6231], ["O", 0.105, 0.5536, 0.6019], ["O", 0.8771, 0.979, 0.8589], ["B", 0.4099, 0.9692, 0.9438], ["B", 0.617, 0.1208, 0.4732], ["B", 0.9626, 0.2122, 0.539], ["O", 0.1678, 0.2035, 0.4474], ["B", 0.2767, 0.574, 0.7344], ["B", 0.6663, 0.4453, 0.5495], ["O", 0.6799, 0.8315, 0.5077], ["O", 0.7896, 0.829, 0.9795], ["B", 0.3074, 0.2659, 0.5404], ["O", 0.8814, 0.1644, 0.5186], ["B", 0.3588, 0.0368, 0.6414], ["O", 0.0014, 0.8004, 0.9626], ["B", 0.2663, 0.128, 0.5866], ["O", 0.4665, 0.6341, 0.5817], ["B", 0.2892, 0.0428, 0.8148], ["B", 0.5466, 0.1052, 0.6448], ["B", 0.2689, 0.948, 0.7781], ["O", 0.3419, 0.8763, 0.4306], ["B", 0.9823, 0.9346, 0.5924], ["O", 0.1279, 0.4618, 0.6578], ["O", 0.6908, 0.3883, 0.5178], ["O", 0.5515, 0.8513, 0.8083], ["O", 0.3774, 0.3462, 0.4351], ["B", 0.9511, 0.3372, 0.5954], ["B", 0.8905, 0.6563, 0.5451], ["O", 0.9014, 0.3943, 0.9862], ["B", 0.6382, 0.6265, 0.6496], ["O", 0.1221, 0.7577, 0.7475], ["O", 0.1532, 0.4608, 0.8764], ["O", 0.5399, 0.5868, 0.6393], ["O", 0.0642, 0.0164, 0.9412], ["O", 0.577, 0.4039, 0.9407], ["O", 0.7666, 0.1916, 0.7726], ["B", 0.4392, 0.6833, 0.7415], ["O", 0.0501, 0.0311, 0.8788], ["O", 0.9204, 0.693, 0.4571], ["O", 0.8241, 0.2329, 0.4614], ["O", 0.9437, 0.1557, 0.844], ["O", 0.7327, 0.4303, 0.5787], ["O", 0.6814, 0.7597, 0.4482], ["O", 0.7086, 0.561, 0.7449], ["B", 0.9236, 0.4134, 0.8264], ["B", 0.9416, 0.8028, 0.4599], ["O", 0.2424, 0.2936, 0.8632], ["B", 0.6464, 0.8462, 0.474], ["O", 0.6098, 0.0565, 0.7153], ["B", 0.0029, 0.5548, 0.7858], ["O", 0.6793, 0.5724, 0.436], ["O", 0.8169, 0.4592, 0.7057], ["O", 0.0071, 0.8396, 0.4864], ["B", 0.3108, 0.5369, 0.9266], ["O", 0.1468, 0.1319, 0.9835], ["B", 0.1048, 0.5855, 0.9511], ["B", 0.5774, 0.0771, 0.9618], ["B", 0.4652, 0.209, 0.5044], ["O", 0.3095, 0.9546, 0.9584], ["B", 0.757, 0.4633, 0.7367], ["B", 0.6918, 0.1408, 0.6047], ["O", 0.8832, 0.6236, 0.6807], ["O", 0.6158, 0.7074, 0.551], ["O", 0.9716, 0.3415, 0.4822], ["O", 0.6262, 0.5747, 0.9161], ["O", 0.6508, 0.249, 0.7233], ["O", 0.3425, 0.0961, 0.6105], ["B", 0.2206, 0.2034, 0.8424], ["O", 0.8924, 0.8674, 0.4336], ["B", 0.9586, 0.0544, 0.8593], ["O", 0.122, 0.6956, 0.5596], ["B", 0.02, 0.7158, 0.7409], ["O", 0.7302, 0.4119, 0.9037], ["O", 0.0664, 0.1687, 0.539], ["B", 0.4842, 0.7914, 0.9253], ["O", 0.0486, 0.3704, 0.6081], ["B", 0.6065, 0.6287, 0.8253], ["B", 0.6477, 0.8235, 0.8243], ["O", 0.0054, 0.5223, 0.4622], ["O", 0.702, 0.131, 0.4973], ["O", 0.6986, 0.6352, 0.4973], ["B", 0.6185, 0.1611, 0.7033], ["B", 0.7006, 0.7241, 0.5249], ["O", 0.4594, 0.0449, 0.6565], ["O", 0.9366, 0.2972, 0.5605], ["O", 0.4323, 0.7646, 0.7663], ["O", 0.7464, 0.375, 0.7589], ["O", 0.2761, 0.983, 0.6588], ["B", 0.2817, 0.6867, 0.6477], ["O", 0.5311, 0.7357, 0.8969], ["O", 0.1064, 0.5291, 0.7948], ["O", 0.6375, 0.1177, 0.4358], ["O", 0.4688, 0.0617, 0.9529], ["O", 0.287, 0.3697, 0.529], ["B", 0.7627, 0.3366, 0.5961], ["B", 0.7971, 0.9716, 0.6192], ["O", 0.069, 0.8533, 0.9055], ["B", 0.6101, 0.5919, 0.7583], ["O", 0.1137, 0.6204, 0.9901], ["O", 0.9939, 0.0287, 0.5731], ["O", 0.9354, 0.5984, 0.5149], ["B", 0.5592, 0.6203, 0.5612], ["B", 0.229, 0.4223, 0.5035], ["O", 0.4643, 0.743, 0.9579], ["O", 0.3646, 0.1938, 0.5185], ["B", 0.9285, 0.484, 0.9633], ["B", 0.7331, 0.0924, 0.7845], ["O", 0.5112, 0.1268, 0.4841], ["B", 0.0594, 0.9627, 0.9081], ["O", 0.8077, 0.032, 0.8028], ["B", 0.9508, 0.6096, 0.4797], ["O", 0.3525, 0.6163, 0.6324], ["O", 0.1175, 0.435, 0.5085], ["B", 0.4697, 0.4211, 0.9506], ["O", 0.783, 0.0768, 0.607], ["B", 0.8967, 0.3194, 0.456], ["B", 0.5082, 0.8436, 0.7745], ["O", 0.8425, 0.5542, 0.9616], ["O", 0.3016, 0.1285, 0.8372], ["O", 0.8587, 0.3417, 0.6157], ["B", 0.7323, 0.7468, 0.9826], ["O", 0.6306, 0.0516, 0.7792], ["O", 0.8541, 0.4159, 0.8555], ["O", 0.539, 0.9101, 0.7466], ["O", 0.8076, 0.724, 0.5427], ["O", 0.2255, 0.5275, 0.9509], ["O", 0.7175, 0.914, 0.636], ["O", 0.6334, 0.3388, 0.4585], ["O", 0.5957, 0.179, 0.6678], ["O", 0.2728, 0.2321, 0.573], ["O", 0.0984, 0.6711, 0.9261], ["O", 0.5375, 0.6344, 0.734], ["O", 0.976, 0.632, 0.7606], ["O", 0.2724, 0.4644, 0.4727], ["B", 0.2512, 0.8771, 0.6663], ["O", 0.0834, 0.2908, 0.8976], ["B", 0.1808, 0.8346, 0.7285], ["O", 0.6981, 0.2471, 0.5938], ["O", 0.5204, 0.3039, 0.5105], ["B", 0.1554, 0.0947, 0.4518], ["B", 0.2142, 0.5477, 0.7986], ["B", 0.3712, 0.4375, 0.4562], ["O", 0.4135, 0.5036, 0.934], ["O", 0.2509, 0.0317, 0.4537], ["O", 0.9589, 0.7665, 0.7151], ["B", 0.8275, 0.3831, 0.8893], ["O", 0.4542, 0.897, 0.9193], ["O", 0.7088, 0.5514, 0.6633], ["O", 0.1404, 0.8669, 0.5311], ["O", 0.6587, 0.7352, 0.6448], ["B", 0.6451, 0.4652, 0.9189], ["O", 0.3638, 0.0036, 0.7893], ["B", 0.2634, 0.9215, 0.4524], ["B", 0.0777, 0.1157, 0.956], ["O", 0.581, 0.5787, 0.7937], ["O", 0.8838, 0.3707, 0.4243], ["B", 0.5921, 0.0073, 0.7478], ["B", 0.6149, 0.3434, 0.4958], ["B", 0.2331, 0.536, 0.8664], ["O", 0.8924, 0.3163, 0.9112], ["O", 0.895, 0.9193, 0.614], ["O", 0.9201, 0.5006, 0.8032], ["O", 0.1836, 0.0597, 0.5767], ["O", 0.5827, 0.5151, 0.55], ["B", 0.6851, 0.6486, 0.4622], ["O", 0.1978, 0.9788, 0.806], ["O", 0.6773, 0.7165, 0.8265], ["O", 0.6635, 0.669, 0.9898], ["B", 0.019, 0.226, 0.8304], ["O", 0.2991, 0.7974, 0.6457], ["O", 0.2852, 0.5494, 0.7706]]}, "structure_after_r2scan": {"lattice_angstrom": [[12.272, 0.0, 0.0], [0.0, 12.272, 0.0], [0.0, 0.0, 36.921]], "sites_fractional": [["Ga", 0.9824, 0.9717, 0.4147], ["Ga", 0.2555, 0.2522, 0.4172], ["Ga", 0.9722, 0.4789, 0.4074], ["Ga", 0.2948, 0.7735, 0.4006], ["Ga", 0.5181, 0.9917, 0.418], ["Ga", 0.7212, 0.2142, 0.4091], ["Ga", 0.5646, 0.4555, 0.4385], ["Ga", 0.7569, 0.7781, 0.4077], ["Sb", 0.1342, 0.38, 0.3742], ["Sb", 0.3748, 0.1152, 0.3787], ["Sb", 0.1217, 0.8669, 0.372], ["Sb", 0.4007, 0.6085, 0.3771], ["Sb", 0.6154, 0.3673, 0.3753], ["Sb", 0.8775, 0.1146, 0.3736], ["Sb", 0.6228, 0.8836, 0.3671], ["Sb", 0.8634, 0.6258, 0.372], ["Ga", 0.0041, 0.253, 0.3337], ["Ga", 0.2504, 0.0008, 0.3331], ["Ga", 0.9965, 0.7439, 0.331], ["Ga", 0.2576, 0.5112, 0.3331], ["Ga", 0.4912, 0.2415, 0.3337], ["Ga", 0.7542, 0.004, 0.3292], ["Ga", 0.4946, 0.7443, 0.3313], ["Ga", 0.7406, 0.4913, 0.3326], ["Sb", 0.125, 0.125, 0.2908], ["Sb", 0.375, 0.375, 0.2908], ["Sb", 0.125, 0.625, 0.2908], ["Sb", 0.375, 0.875, 0.2908], ["Sb", 0.625, 0.125, 0.2908], ["Sb", 0.875, 0.375, 0.2908], ["Sb", 0.625, 0.625, 0.2908], ["Sb", 0.875, 0.875, 0.2908], ["Ga", 0.0, 0.0, 0.2493], ["Ga", 0.25, 0.25, 0.2493], ["Ga", 0.0, 0.5, 0.2493], ["Ga", 0.25, 0.75, 0.2493], ["Ga", 0.5, 0.0, 0.2493], ["Ga", 0.75, 0.25, 0.2493], ["Ga", 0.5, 0.5, 0.2493], ["Ga", 0.75, 0.75, 0.2493], ["Sb", 0.125, 0.375, 0.2077], ["Sb", 0.375, 0.125, 0.2077], ["Sb", 0.125, 0.875, 0.2077], ["Sb", 0.375, 0.625, 0.2077], ["Sb", 0.625, 0.375, 0.2077], ["Sb", 0.875, 0.125, 0.2077], ["Sb", 0.625, 0.875, 0.2077], ["Sb", 0.875, 0.625, 0.2077], ["Ga", 0.0, 0.25, 0.1662], ["Ga", 0.25, 0.0, 0.1662], ["Ga", 0.0, 0.75, 0.1662], ["Ga", 0.25, 0.5, 0.1662], ["Ga", 0.5, 0.25, 0.1662], ["Ga", 0.75, 0.0, 0.1662], ["Ga", 0.5, 0.75, 0.1662], ["Ga", 0.75, 0.5, 0.1662], ["Sb", 0.125, 0.125, 0.1246], ["Sb", 0.375, 0.375, 0.1246], ["Sb", 0.125, 0.625, 0.1246], ["Sb", 0.375, 0.875, 0.1246], ["Sb", 0.625, 0.125, 0.1246], ["Sb", 0.875, 0.375, 0.1246], ["Sb", 0.625, 0.625, 0.1246], ["Sb", 0.875, 0.875, 0.1246], ["Ga", 0.0004, 0.0011, 0.0812], ["Ga", 0.2514, 0.2485, 0.0831], ["Ga", 0.0051, 0.4954, 0.0842], ["Ga", 0.2524, 0.7519, 0.0834], ["Ga", 0.4914, 0.0089, 0.0843], ["Ga", 0.7525, 0.2459, 0.0806], ["Ga", 0.5051, 0.4954, 0.0835], ["Ga", 0.7453, 0.7548, 0.0855], ["Sb", 0.1261, 0.3699, 0.0405], ["Sb", 0.379, 0.1348, 0.0408], ["Sb", 0.1393, 0.885, 0.0421], ["Sb", 0.3771, 0.6198, 0.0429], ["Sb", 0.6335, 0.3815, 0.0402], ["Sb", 0.8683, 0.1128, 0.0346], ["Sb", 0.6136, 0.8775, 0.0457], ["Sb", 0.8832, 0.6354, 0.0489], ["Ga", 0.9776, 0.2708, 1.0], ["Ga", 0.2512, 0.0194, 0.9983], ["Ga", 0.0246, 0.7395, 0.0081], ["Ga", 0.2262, 0.5247, 0.0039], ["Ga", 0.5016, 0.2642, 0.0], ["Ga", 0.7367, 0.9686, 0.9959], ["Ga", 0.5156, 0.731, 0.004], ["Ga", 0.7741, 0.5082, 0.0054], ["O", 0.5379, 0.568, 0.8602], ["O", 0.1314, 0.8362, 0.6899], ["B", 0.0641, 0.7848, 0.5546], ["O", 0.2827, 0.5793, 0.892], ["O", 0.6526, 0.0025, 0.9578], ["B", 0.996, 0.2677, 0.9166], ["B", 0.7082, 0.2054, 0.743], ["B", 0.1162, 0.8357, 0.4915], ["O", 0.3134, 0.6073, 0.7262], ["B", 0.4166, 0.6071, 0.6224], ["O", 0.0134, 0.827, 0.5843], ["B", 0.7793, 0.175, 0.4893], ["B", 0.0455, 0.0734, 0.5645], ["B", 0.1374, 0.5189, 0.676], ["O", 0.6807, 0.8646, 0.8413], ["B", 0.6926, 0.794, 0.653], ["O", 0.902, 0.6044, 0.574], ["O", 0.241, 0.8471, 0.7414], ["B", 0.7622, 0.936, 0.8355], ["O", 0.2363, 0.5517, 0.8317], ["O", 0.013, 0.2056, 0.9491], ["O", 0.6001, 0.1786, 0.9769], ["B", 0.0094, 0.43, 0.485], ["O", 0.1496, 0.6257, 0.666], ["B", 0.7668, 0.527, 0.6846], ["O", 0.9572, 0.3076, 0.82], ["O", 0.4113, 0.3627, 0.9764], ["O", 0.5494, 0.0618, 0.6041], ["O", 0.1657, 0.4878, 0.7103], ["O", 0.0505, 0.0244, 0.4546], ["O", 0.5717, 0.9331, 0.4603], ["O", 0.7689, 0.7889, 0.68], ["O", 0.0726, 0.1559, 0.8238], ["B", 0.5608, 0.6223, 0.892], ["O", 0.213, 0.849, 0.4741], ["B", 0.0129, 0.6066, 0.5758], ["B", 0.8412, 0.7143, 0.6928], ["O", 0.4347, 0.5017, 0.4572], ["O", 0.0285, 0.4952, 0.9502], ["B", 0.1421, 0.3389, 0.8715], ["B", 0.0432, 0.7759, 0.9341], ["B", 0.0516, 0.453, 0.6196], ["O", 0.0688, 0.5469, 0.6003], ["O", 0.8273, 0.9641, 0.8643], ["B", 0.4136, 0.9632, 0.9459], ["B", 0.5932, 0.1358, 0.4685], ["B", 0.9262, 0.2041, 0.5377], ["O", 0.1461, 0.1911, 0.4443], ["B", 0.2327, 0.5356, 0.7352], ["B", 0.6272, 0.4457, 0.5619], ["O", 0.6548, 0.8301, 0.5082], ["O", 0.7796, 0.8261, 0.976], ["B", 0.2783, 0.2554, 0.5381], ["O", 0.859, 0.1563, 0.5128], ["B", 0.3142, 0.0161, 0.6375], ["O", 0.996, 0.8054, 0.9656], ["B", 0.2268, 0.1243, 0.5874], ["O", 0.4323, 0.6515, 0.5894], ["B", 0.2549, 0.0471, 0.7935], ["B", 0.5081, 0.0563, 0.6381], ["B", 0.247, 0.9293, 0.7645], ["O", 0.3513, 0.8795, 0.431], ["B", 0.943, 0.9126, 0.589], ["O", 0.0905, 0.4424, 0.654], ["O", 0.6504, 0.3989, 0.529], ["O", 0.5141, 0.8257, 0.8101], ["O", 0.3592, 0.3324, 0.4401], ["B", 0.907, 0.3215, 0.5933], ["B", 0.8403, 0.6288, 0.5438], ["O", 0.899, 0.3933, 0.9866], ["B", 0.5992, 0.6058, 0.6524], ["O", 0.0889, 0.7305, 0.7438], ["O", 0.1524, 0.4456, 0.8794], ["O", 0.4991, 0.5676, 0.6437], ["O", 0.0789, 0.0149, 0.9412], ["O", 0.5683, 0.4058, 0.9426], ["O", 0.7588, 0.1264, 0.7632], ["B", 0.4059, 0.6292, 0.7461], ["O", 0.9932, 0.0347, 0.8861], ["O", 0.877, 0.6869, 0.4619], ["O", 0.8044, 0.2315, 0.4565], ["O", 0.8922, 0.1402, 0.8454], ["O", 0.6822, 0.41, 0.5918], ["O", 0.6614, 0.7611, 0.4485], ["O", 0.668, 0.4903, 0.748], ["B", 0.8933, 0.3964, 0.827], ["B", 0.9321, 0.7828, 0.4566], ["O", 0.1986, 0.2919, 0.8439], ["B", 0.6265, 0.8481, 0.4741], ["O", 0.5686, 0.9969, 0.711], ["B", 0.9664, 0.545, 0.7878], ["O", 0.6563, 0.5743, 0.4357], ["O", 0.7907, 0.4333, 0.7037], ["O", 0.0298, 0.7966, 0.4717], ["B", 0.3028, 0.5389, 0.9256], ["O", 0.1559, 0.1318, 0.9837], ["B", 0.1, 0.5887, 0.9528], ["B", 0.5747, 0.0812, 0.9617], ["B", 0.44, 0.2081, 0.504], ["O", 0.3164, 0.9429, 0.962], ["B", 0.7299, 0.4092, 0.7335], ["B", 0.6505, 0.1115, 0.6017], ["O", 0.8447, 0.6067, 0.683], ["O", 0.5682, 0.7185, 0.5506], ["O", 0.9483, 0.3386, 0.4806], ["O", 0.6291, 0.5707, 0.9158], ["O", 0.6324, 0.1846, 0.717], ["O", 0.2999, 0.1005, 0.6136], ["B", 0.1752, 0.1957, 0.8269], ["O", 0.8836, 0.8555, 0.4328], ["B", 0.9047, 0.0434, 0.8641], ["O", 0.0712, 0.6742, 0.5523], ["B", 0.983, 0.696, 0.7398], ["O", 0.7316, 0.4027, 0.9117], ["O", 0.0286, 0.1621, 0.5431], ["B", 0.4831, 0.7837, 0.9264], ["O", 0.0023, 0.3663, 0.6034], ["B", 0.5769, 0.5945, 0.827], ["B", 0.611, 0.7937, 0.825], ["O", 0.9801, 0.5222, 0.4627], ["O", 0.6766, 0.1386, 0.4935], ["O", 0.6414, 0.6351, 0.4972], ["B", 0.5884, 0.0993, 0.6983], ["B", 0.6557, 0.7208, 0.5251], ["O", 0.4185, 0.9964, 0.6479], ["O", 0.8889, 0.2882, 0.5578], ["O", 0.4099, 0.7102, 0.7714], ["O", 0.7368, 0.3099, 0.7501], ["O", 0.2278, 0.9633, 0.6531], ["B", 0.239, 0.6654, 0.6486], ["O", 0.5219, 0.7253, 0.8972], ["O", 0.0642, 0.5469, 0.8053], ["O", 0.6159, 0.1226, 0.4317], ["O", 0.4665, 0.0604, 0.9534], ["O", 0.2613, 0.3599, 0.5267], ["B", 0.7193, 0.3089, 0.6008], ["B", 0.7588, 0.9467, 0.6164], ["O", 0.0434, 0.8546, 0.9066], ["B", 0.5745, 0.5283, 0.7624], ["O", 0.1102, 0.6219, 0.9917], ["O", 0.9571, 0.0102, 0.5722], ["O", 0.8765, 0.5672, 0.5132], ["B", 0.5228, 0.6346, 0.5677], ["B", 0.2048, 0.4176, 0.502], ["O", 0.4664, 0.7334, 0.9588], ["O", 0.3389, 0.1845, 0.517], ["B", 0.9275, 0.4838, 0.9646], ["B", 0.7216, 0.033, 0.7787], ["O", 0.487, 0.1395, 0.4789], ["B", 0.0352, 0.9638, 0.911], ["O", 0.7887, 0.9825, 0.8028], ["B", 0.9088, 0.5958, 0.4803], ["O", 0.3132, 0.5938, 0.6359], ["O", 0.0937, 0.4325, 0.5074], ["B", 0.4601, 0.4241, 0.9507], ["O", 0.744, 0.0513, 0.6043], ["B", 0.8802, 0.3162, 0.4523], ["B", 0.4787, 0.7965, 0.7764], ["O", 0.8437, 0.5567, 0.9633], ["O", 0.2623, 0.1386, 0.8132], ["O", 0.822, 0.3058, 0.6164], ["B", 0.7283, 0.739, 0.981], ["O", 0.6205, 0.9894, 0.7732], ["O", 0.8345, 0.4083, 0.8582], ["O", 0.5114, 0.8517, 0.746], ["O", 0.7608, 0.7005, 0.544], ["O", 0.2223, 0.5353, 0.9516], ["O", 0.6807, 0.8922, 0.6353], ["O", 0.6135, 0.3469, 0.4687], ["O", 0.5625, 0.1196, 0.6632], ["O", 0.2361, 0.2218, 0.5698], ["O", 0.0874, 0.6746, 0.9279], ["O", 0.4962, 0.5669, 0.7393], ["O", 0.9401, 0.612, 0.7596], ["O", 0.2502, 0.4623, 0.4721], ["B", 0.206, 0.8588, 0.6629], ["O", 0.0809, 0.2723, 0.8937], ["B", 0.1497, 0.8042, 0.7244], ["O", 0.6541, 0.221, 0.5952], ["O", 0.4936, 0.2968, 0.5172], ["B", 0.1453, 0.083, 0.4512], ["B", 0.1735, 0.5349, 0.8017], ["B", 0.3505, 0.4313, 0.4568], ["O", 0.406, 0.5037, 0.9319], ["O", 0.2459, 0.0289, 0.4517], ["O", 0.9171, 0.7521, 0.7166], ["B", 0.8224, 0.3757, 0.893], ["O", 0.4595, 0.8913, 0.9216], ["O", 0.6672, 0.5337, 0.669], ["O", 0.106, 0.8496, 0.5277], ["O", 0.623, 0.7124, 0.6443], ["B", 0.6428, 0.4615, 0.9217], ["O", 0.3387, 0.9889, 0.7763], ["B", 0.27, 0.9208, 0.4532], ["B", 0.0867, 0.1148, 0.9564], ["O", 0.5567, 0.5265, 0.7989], ["O", 0.878, 0.3662, 0.4203], ["B", 0.5666, 0.9485, 0.7441], ["B", 0.5855, 0.3491, 0.5044], ["B", 0.2219, 0.5267, 0.8668], ["O", 0.8973, 0.3133, 0.9123], ["O", 0.855, 0.8929, 0.6102], ["O", 0.8876, 0.478, 0.8016], ["O", 0.1435, 0.0529, 0.5804], ["O", 0.5575, 0.5288, 0.5649], ["B", 0.6524, 0.6503, 0.462], ["O", 0.1642, 0.9856, 0.7828], ["O", 0.6408, 0.6863, 0.8229], ["O", 0.6636, 0.6624, 0.9909], ["B", 0.9727, 0.2017, 0.8303], ["O", 0.2552, 0.7756, 0.6446], ["O", 0.2242, 0.5056, 0.7707]]}, "definitions": "The barrier for holes is the channel's valence edge less the insulator's, and that for electrons is the insulator's conduction edge less the channel's. By our own rule, the glass's valence edge passes over one filled level for every 20 anions, which in oxides usually puts it 0.2 to 0.7 eV under the highest, and with nitrogen can put it further. Its conduction edge passes over up to as many empty levels that are spread over fewer than ten atoms.", "run_times": ["r²SCAN and HSE06 on the channel's crystal in our DFT code (8 atoms): 64 s on 16 vCPUs (AMD EPYC).", "melt, quench and vibrations of the glass with PET-MAD, 6 runs (130 atoms): 1,594 to 1,760 s each on 4 vCPUs (Intel Xeon).", "r²SCAN relaxation of the glass in our DFT code, 6 runs (130 atoms): 505 to 1,236 s each on 16 vCPUs (AMD EPYC, Intel Xeon).", "levels of the glass in our DFT code, once with HSE06 and twice with dielectric-dependent PBE0, 6 runs (130 atoms): 222 to 370 s each on 16 vCPUs (AMD EPYC, Intel Xeon).", "melt and quench of the insulator on the channel with PET-MAD, 10 runs (300 atoms): 920 to 3,719 s each on 16 vCPUs (AMD EPYC, Intel Xeon).", "r²SCAN relaxation of the stack in our DFT code, 10 runs (300 atoms): 306 to 922 s each on 16 vCPUs (AMD EPYC, Intel Xeon)."]}